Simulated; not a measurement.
{"material": "amorphous Be₀.₆Ge₀.₄O₁.₂N₀.₁₃ on InAs", "family": "amorphous insulators on silicon, germanium and other cubic channels", "design": {"channel": "InAs", "host": "Be", "guest": "Ge", "share": 0.4, "nitrogen": 0.1}, "what": "one cell of amorphous Be₀.₆Ge₀.₄O₁.₂N₀.₁₃", "formula": "Be34Ge23N8O68", "method": "Quenched from the melt with the learned potential PET-MAD, which also gave the vibrations, and relaxed with its cell in r²SCAN (our DFT code). The gap with vibrations is from one snapshot, so its difference from the gap at rest is noisy. A gap is at Γ. It passes over one filled level for every 20 anions, and up to as many empty ones that are spread over fewer than ten atoms. The optical permittivity is from r²SCAN in VASP.", "check_against_measurements": {"summary": "This method failed its check, against internal photoemission from one group on 12 channels and photoemission from seven groups on silicon. Between channels, a change in the insulator's conduction edge over the channel's valence edge was 0.68 eV off (root mean square), where 0.5 was allowed and predicting no change gives 0.70. A change of insulator was 0.69 eV off for electrons, against 0.64, and 0.87 for holes, against 0.92. Without silica, both were about twice as far off as predicting no change. Against internal photoemission, the conduction edges of insulators other than silica lay 0.5 eV too low on silicon, on average, and 0.5 eV too high on germanium. Barriers for holes were 0.7 eV too high on average, and Al₂O₃'s and HfO₂'s on silicon 0.9 to 2.3 eV too high. Nine of the alloy channels weren't compared, SiGe among them. The channel's gap, which the barrier for electrons subtracts, is unchecked, as are the density, the permittivity and the bonds.", "properties": {}}, "caveats": ["By our own rule, a cell is partly crystallised if its cations' strongest Bragg peak is over half a perfect crystal's. Glassy ones have 0.15 to 0.4 of it, and some lie between.", "The hybrid's gaps of these glasses can miss those of real films by about 2 eV either way. Silica's is 9.9 eV against a measured 8.9 (Afanas'ev and Stesmans, 2000)."], "quench_ps": 15.0, "partly_crystallised": false, "density_g_cm3": 3.581, "optical_permittivity_zz": 3.002, "gap_ev": {"r2scan": 3.274, "hse06": 4.459, "dielectric_dependent_pbe0": 6.066, "dielectric_dependent_pbe0_with_vibrations": 5.929}, "cations": {"Be": {"anions_around": 3.471, "median_bond_angstrom": 1.604}, "Ge": {"anions_around": 4.348, "median_bond_angstrom": 1.807}}, "largest_force_left_ev_angstrom": 0.034, "structure_from_learned_potential": {"lattice_angstrom": [[11.385, 0.0, 0.0], [0.0, 11.385, 0.0], [0.0, 0.0, 11.385]], "sites_fractional": [["O", 0.6463, 0.5193, 0.3903], ["O", 0.1124, 0.8123, 0.5822], ["O", 0.7601, 0.133, 0.1713], ["Be", 0.4212, 0.835, 0.3855], ["Be", 0.0099, 0.8773, 0.6493], ["Ge", 0.8651, 0.2798, 0.8726], ["O", 0.1773, 0.395, 0.815], ["O", 0.8796, 0.5576, 0.3753], ["Be", 0.617, 0.7836, 0.1931], ["O", 0.1492, 0.9639, 0.2491], ["Be", 0.4563, 0.7968, 0.9968], ["Ge", 0.3892, 0.3809, 0.5482], ["O", 0.0735, 0.5851, 0.4955], ["Be", 0.2007, 0.0763, 0.3219], ["Ge", 0.8187, 0.7726, 0.7231], ["O", 0.7411, 0.9445, 0.0266], ["Ge", 0.7561, 0.8793, 0.4673], ["Ge", 0.2671, 0.8419, 0.5715], ["O", 0.9616, 0.6828, 0.9273], ["Be", 0.6648, 0.3841, 0.3515], ["Be", 0.6394, 0.1982, 0.209], ["Be", 0.5172, 0.4041, 0.1759], ["O", 0.912, 0.3448, 0.2229], ["Ge", 0.1841, 0.8108, 0.2806], ["O", 0.6889, 0.2145, 0.6219], ["O", 0.7382, 0.6503, 0.7123], ["Be", 0.0782, 0.9845, 0.8538], ["O", 0.4964, 0.0723, 0.6378], ["O", 0.464, 0.2582, 0.4835], ["O", 0.4613, 0.6943, 0.4044], ["O", 0.4615, 0.5128, 0.2531], ["O", 0.1246, 0.1491, 0.8836], ["O", 0.2893, 0.1605, 0.2654], ["O", 0.5119, 0.7431, 0.1175], ["O", 0.4106, 0.668, 0.9511], ["Ge", 0.8352, 0.9874, 0.9157], ["O", 0.8485, 0.8628, 0.595], ["Be", 0.5314, 0.7426, 0.5241], ["Ge", 0.9029, 0.1803, 0.2079], ["Be", 0.2927, 0.6218, 0.0041], ["O", 0.0485, 0.5378, 0.1331], ["O", 0.4286, 0.5064, 0.4758], ["Be", 0.6054, 0.6283, 0.7264], ["Be", 0.3776, 0.6708, 0.6829], ["N", 0.9621, 0.2769, 0.7388], ["O", 0.8944, 0.7114, 0.1459], ["O", 0.5329, 0.1159, 0.2197], ["N", 0.4648, 0.3472, 0.6867], ["O", 0.48, 0.8767, 0.5111], ["Be", 0.2839, 0.8853, 0.8117], ["O", 0.1703, 0.6584, 0.9636], ["Ge", 0.16, 0.4622, 0.4287], ["O", 0.2109, 0.295, 0.0786], ["N", 0.9703, 0.3242, 0.989], ["Be", 0.5438, 0.9822, 0.2436], ["Ge", 0.4461, 0.4455, 0.8108], ["O", 0.9838, 0.9607, 0.9604], ["O", 0.1969, 0.1939, 0.655], ["Ge", 0.3098, 0.5301, 0.2345], ["O", 0.8405, 0.7842, 0.3697], ["O", 0.4037, 0.3693, 0.9302], ["Be", 0.1997, 0.0988, 0.5638], ["O", 0.4393, 0.9018, 0.2681], ["O", 0.2896, 0.7321, 0.1977], ["Be", 0.2635, 0.2855, 0.2124], ["N", 0.8258, 0.1216, 0.8365], ["O", 0.6938, 0.6726, 0.2222], ["O", 0.2981, 0.5105, 0.0837], ["Be", 0.6712, 0.8385, 0.946], ["Be", 0.3912, 0.8294, 0.1604], ["O", 0.36, 0.9984, 0.8262], ["O", 0.0209, 0.9995, 0.7267], ["Be", 0.7623, 0.9736, 0.1617], ["Ge", 0.0293, 0.6811, 0.0656], ["O", 0.6692, 0.744, 0.4776], ["Ge", 0.5381, 0.2217, 0.6206], ["O", 0.8057, 0.5089, 0.071], ["Ge", 0.122, 0.2669, 0.7617], ["O", 0.3695, 0.8951, 0.0358], ["Ge", 0.0861, 0.7196, 0.8384], ["O", 0.2849, 0.6739, 0.565], ["Be", 0.0049, 0.1168, 0.45], ["Be", 0.4352, 0.953, 0.9298], ["Be", 0.7057, 0.4362, 0.0061], ["N", 0.6774, 0.0185, 0.467], ["O", 0.7368, 0.3505, 0.9095], ["O", 0.9212, 0.1353, 0.3478], ["O", 0.5676, 0.5467, 0.8373], ["Ge", 0.9399, 0.4381, 0.093], ["O", 0.7667, 0.8705, 0.8315], ["O", 0.2456, 0.5921, 0.3635], ["O", 0.8999, 0.9326, 0.2024], ["O", 0.4054, 0.3124, 0.1587], ["Be", 0.3798, 0.0276, 0.6973], ["Be", 0.4159, 0.1834, 0.218], ["O", 0.6223, 0.3315, 0.2358], ["Be", 0.5477, 0.9896, 0.5354], ["Ge", 0.7686, 0.1607, 0.4947], ["O", 0.9708, 0.7775, 0.738], ["N", 0.9054, 0.1076, 0.5518], ["O", 0.2812, 0.9955, 0.6039], ["Ge", 0.0933, 0.2233, 0.0172], ["O", 0.2286, 0.3984, 0.2916], ["Ge", 0.7388, 0.6451, 0.3671], ["O", 0.046, 0.7464, 0.3189], ["O", 0.1297, 0.6189, 0.7277], ["N", 0.7661, 0.3119, 0.4235], ["O", 0.0354, 0.3655, 0.4277], ["O", 0.3421, 0.5469, 0.7504], ["O", 0.2358, 0.4028, 0.5493], ["O", 0.6898, 0.6986, 0.9919], ["O", 0.1378, 0.0956, 0.4436], ["O", 0.6587, 0.9094, 0.2262], ["Be", 0.9996, 0.6455, 0.4], ["Be", 0.3327, 0.3685, 0.0431], ["Be", 0.9166, 0.7995, 0.2525], ["O", 0.2757, 0.8461, 0.4099], ["Be", 0.1395, 0.6654, 0.5929], ["Ge", 0.8931, 0.3925, 0.385], ["O", 0.3296, 0.8022, 0.7168], ["Ge", 0.9225, 0.1228, 0.7036], ["O", 0.5429, 0.8682, 0.9155], ["O", 0.0969, 0.8183, 0.1089], ["N", 0.0257, 0.1255, 0.1228], ["O", 0.1549, 0.8664, 0.8484], ["O", 0.512, 0.6752, 0.6445], ["Be", 0.2103, 0.5116, 0.7617], ["Be", 0.5105, 0.5599, 0.3747], ["O", 0.5833, 0.4775, 0.0595], ["Be", 0.7773, 0.6505, 0.1035], ["Ge", 0.5537, 0.6157, 0.9965], ["Be", 0.3511, 0.6236, 0.457], ["Ge", 0.0325, 0.9629, 0.1266]]}, "structure_after_r2scan": {"lattice_angstrom": [[11.424, 0.006, 0.072], [0.006, 10.937, -0.044], [0.072, -0.044, 11.79]], "sites_fractional": [["O", 0.6439, 0.518, 0.387], ["O", 0.116, 0.8149, 0.5849], ["O", 0.7645, 0.1322, 0.1754], ["Be", 0.4233, 0.8363, 0.3894], ["Be", 0.016, 0.8784, 0.655], ["Ge", 0.8645, 0.2822, 0.8736], ["O", 0.1799, 0.3952, 0.8236], ["O", 0.8798, 0.5566, 0.3717], ["Be", 0.6132, 0.7803, 0.1905], ["O", 0.1492, 0.9593, 0.254], ["Be", 0.4549, 0.803, 0.0048], ["Ge", 0.3872, 0.3717, 0.5472], ["O", 0.0735, 0.585, 0.4925], ["Be", 0.2011, 0.0773, 0.3254], ["Ge", 0.8168, 0.7711, 0.7222], ["O", 0.7434, 0.9469, 0.0238], ["Ge", 0.7588, 0.8798, 0.4719], ["Ge", 0.2713, 0.8441, 0.5743], ["O", 0.9591, 0.6815, 0.9251], ["Be", 0.6644, 0.3817, 0.3476], ["Be", 0.6421, 0.1982, 0.2088], ["Be", 0.5149, 0.4073, 0.1754], ["O", 0.9157, 0.3418, 0.223], ["Ge", 0.1859, 0.8076, 0.2984], ["O", 0.6929, 0.2263, 0.6228], ["O", 0.7363, 0.6439, 0.7107], ["Be", 0.075, 0.9925, 0.8526], ["O", 0.5064, 0.0654, 0.6511], ["O", 0.4688, 0.2433, 0.4928], ["O", 0.4622, 0.6928, 0.4079], ["O", 0.4578, 0.5169, 0.2532], ["O", 0.1229, 0.1455, 0.8832], ["O", 0.2882, 0.1626, 0.2645], ["O", 0.5072, 0.7413, 0.1183], ["O", 0.4096, 0.6729, 0.9506], ["Ge", 0.8356, 0.9873, 0.9125], ["O", 0.8451, 0.8612, 0.5962], ["Be", 0.5321, 0.739, 0.524], ["Ge", 0.9095, 0.1701, 0.2124], ["Be", 0.2912, 0.6187, 0.9942], ["O", 0.0492, 0.5356, 0.1253], ["O", 0.4305, 0.497, 0.4725], ["Be", 0.6041, 0.6245, 0.7246], ["Be", 0.3788, 0.67, 0.6815], ["N", 0.9617, 0.2841, 0.7446], ["O", 0.8941, 0.7114, 0.143], ["O", 0.5328, 0.1176, 0.2184], ["N", 0.4582, 0.3465, 0.6857], ["O", 0.4776, 0.8777, 0.5125], ["Be", 0.2821, 0.8857, 0.8106], ["O", 0.1694, 0.6502, 0.9511], ["Ge", 0.1623, 0.4598, 0.4204], ["O", 0.214, 0.2925, 0.0738], ["N", 0.9673, 0.3202, 0.9897], ["Be", 0.5445, 0.9817, 0.2434], ["Ge", 0.4415, 0.4437, 0.8102], ["O", 0.9816, 0.9636, 0.9561], ["O", 0.1921, 0.1988, 0.6579], ["Ge", 0.3086, 0.549, 0.2301], ["O", 0.8392, 0.7886, 0.3669], ["O", 0.4018, 0.3669, 0.9279], ["Be", 0.2033, 0.1043, 0.5654], ["O", 0.4405, 0.8996, 0.2731], ["O", 0.2866, 0.7292, 0.2049], ["Be", 0.2619, 0.289, 0.2055], ["N", 0.8212, 0.1225, 0.8306], ["O", 0.6933, 0.6702, 0.2223], ["O", 0.3024, 0.5161, 0.0836], ["Be", 0.6687, 0.8413, 0.9491], ["Be", 0.3912, 0.8326, 0.1646], ["O", 0.3588, 0.001, 0.8311], ["O", 0.0194, 0.004, 0.7263], ["Be", 0.7618, 0.9748, 0.1554], ["Ge", 0.0263, 0.6805, 0.0581], ["O", 0.6697, 0.7423, 0.4763], ["Ge", 0.5426, 0.2208, 0.6271], ["O", 0.8011, 0.5039, 0.0786], ["Ge", 0.1188, 0.2682, 0.766], ["O", 0.3696, 0.9055, 0.0464], ["Ge", 0.0823, 0.7172, 0.8356], ["O", 0.2873, 0.6704, 0.5669], ["Be", 0.0102, 0.1213, 0.4522], ["Be", 0.4299, 0.9612, 0.9361], ["Be", 0.703, 0.4333, 0.0117], ["N", 0.6773, 0.0213, 0.4724], ["O", 0.7361, 0.3544, 0.9115], ["O", 0.9339, 0.1301, 0.3478], ["O", 0.5638, 0.5473, 0.836], ["Ge", 0.9367, 0.4343, 0.0949], ["O", 0.7637, 0.8674, 0.8319], ["O", 0.2502, 0.5963, 0.3689], ["O", 0.902, 0.9351, 0.1975], ["O", 0.4051, 0.3127, 0.1537], ["Be", 0.385, 0.0242, 0.7045], ["Be", 0.4144, 0.1836, 0.2152], ["O", 0.6219, 0.3353, 0.2337], ["Be", 0.5491, 0.9902, 0.5407], ["Ge", 0.768, 0.1643, 0.4981], ["O", 0.9684, 0.7747, 0.7361], ["N", 0.9074, 0.1171, 0.5512], ["O", 0.2884, 0.0026, 0.6077], ["Ge", 0.0947, 0.2226, 0.0149], ["O", 0.2211, 0.4076, 0.2787], ["Ge", 0.7376, 0.6456, 0.363], ["O", 0.0448, 0.743, 0.3169], ["O", 0.1272, 0.616, 0.7236], ["N", 0.7662, 0.3068, 0.414], ["O", 0.0366, 0.3595, 0.4208], ["O", 0.3397, 0.55, 0.7536], ["O", 0.2355, 0.3915, 0.5344], ["O", 0.6874, 0.6983, 0.9957], ["O", 0.1439, 0.0972, 0.4479], ["O", 0.6584, 0.9097, 0.2191], ["Be", 0.9975, 0.6445, 0.4013], ["Be", 0.3351, 0.3704, 0.042], ["Be", 0.9143, 0.8001, 0.2498], ["O", 0.2771, 0.85, 0.4162], ["Be", 0.139, 0.6622, 0.5926], ["Ge", 0.8957, 0.3871, 0.3793], ["O", 0.3321, 0.8057, 0.7147], ["Ge", 0.9181, 0.1275, 0.7002], ["O", 0.5408, 0.8758, 0.9244], ["O", 0.1018, 0.8161, 0.0971], ["N", 0.0347, 0.1246, 0.1244], ["O", 0.1527, 0.8682, 0.8435], ["O", 0.5129, 0.6709, 0.642], ["Be", 0.2095, 0.5149, 0.7687], ["Be", 0.5085, 0.5557, 0.3724], ["O", 0.5785, 0.4748, 0.0576], ["Be", 0.7744, 0.6498, 0.1062], ["Ge", 0.5507, 0.6149, 0.9915], ["Be", 0.3531, 0.6187, 0.4601], ["Ge", 0.0378, 0.9588, 0.1257]]}, "run_times": ["r²SCAN and HSE06 on the channel's crystal in our DFT code (8 atoms): 52 s on 16 vCPUs (AMD EPYC).", "melt, quench and vibrations of the glass with PET-MAD, 6 runs (133 atoms): 1,301 to 3,089 s each on 4 vCPUs (AMD EPYC, Intel Xeon).", "r²SCAN relaxation of the glass in our DFT code, 6 runs (133 atoms): 210 to 521 s each on 16 vCPUs (AMD EPYC, Intel Xeon).", "levels of the glass in our DFT code, once with HSE06 and twice with dielectric-dependent PBE0, 6 runs (133 atoms): 269 to 486 s each on 16 vCPUs (AMD EPYC, Intel Xeon).", "melt and quench of the insulator on the channel with PET-MAD, 10 runs (298 atoms): 1,606 to 2,785 s each on 16 vCPUs (AMD EPYC).", "r²SCAN relaxation of the stack in our DFT code, 10 runs (298 atoms): 265 to 815 s each on 16 vCPUs (AMD EPYC, Intel Xeon)."]}